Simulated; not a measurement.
{"formula": "Nb3B2S", "space_group": "P6_3/mmc", "property": "relaxed structure and formation energy", "method": {"name": "r²SCAN", "program": "dft", "known_error": "On alloys and other crystals with few anions or none in our tests, it missed measured formation enthalpies by 0.05 eV per atom and volumes by 1.5% on average. Its competing phases and elements may have used any of our builds. Put on one zero, their energies agreed within 0.13 meV per atom in nine of ten, but about one magnetic run in fifty ended in another state."}, "notes": ["A learned potential took the relaxation's first steps, and DFT finished it. No distortion of lower symmetry was looked for, except any that an order of spins or orbitals brings, so the crystal may be unstable against one.", "The hull is built from a list of measured and predicted phases of these elements, in the same method. Most of those were relaxed by a learned potential and then loosely by DFT, which in a few left the potential's cell as it was.", "In our tests the cohesive energies of 22 transition metals missed by 0.4 eV per atom on average, and a compound carries its elements' errors in proportion.", "The states at the Fermi level are averaged over about 0.1 eV.", "A label such as Nb1 counts that element's sites, in the structure's order.", "The formation energy is relative to bcc Nb, α-rhombohedral B and orthorhombic S₈.", "Our list of phases has no other structure of this formula, so none was compared."], "structure": {"cell": {"a": 3.331, "c": 16.894}, "sites": [["Nb", "2a", 0, 0, 0], ["Nb", "4f", "1/3", "2/3", 0.1465], ["B", "4f", "1/3", "2/3", 0.5777], ["S", "2b", 0, 0, 0.25]], "relaxed_in": "r²SCAN", "before_relaxation": {"source": "a calculated one from the Open Quantum Materials Database", "space_group": "P6_3/mmc", "cell": {"a": 3.331, "c": 16.991}, "sites": [["Nb", "2a", 0, 0, 0], ["Nb", "4f", "1/3", "2/3", 0.1474], ["B", "4f", "1/3", "2/3", 0.5773], ["S", "2b", 0, 0, 0.25]]}}, "values": {"formation_energy_eV_per_atom": -0.875, "energy_above_hull_meV_per_atom": 87, "cohesive_energy_eV_per_atom": 6.65, "band_gap_eV": 0.0, "states_at_fermi_level_per_eV_per_atom": 0.35, "unenhanced_sommerfeld_coefficient_mJ_per_K2_per_mol_of_atoms": 0.83, "density_g_per_cm3": 6.8, "volume_Å3_per_atom": 13.53, "magnetic_order": "none", "dimensions_of_bonding": 3, "is_polar": false, "nearest_neighbours_Å": {"Nb–B": 2.25, "Nb–S": 2.6}, "neighbours": {"Nb1": "6 B at 2.33 Å and 12 Nb (6 at 3.13 and 6 at 3.33 Å) [NbB₆ octahedron]", "Nb2": "3 B at 2.25 Å, 3 S at 2.60 Å and 10 Nb (3 at 3.13, 6 at 3.33 and 1 at 3.50 Å) [NbB₃S₃ octahedron, angles 80 to 96°]", "B": "6 Nb (3 at 2.25 and 3 at 2.33 Å)", "S": "6 Nb at 2.60 Å"}, "lowest_mixture_of_other_formulas": [{"formula": "Nb2BS", "space_group": "P6_3/mmc", "share_of_atoms": 0.667, "formation_energy_eV_per_atom": -1.017, "structure_is_from": "the Materials Project"}, {"formula": "NbB", "space_group": "Cmcm", "share_of_atoms": 0.333, "formation_energy_eV_per_atom": -0.851, "structure_is_from": "the Materials Project"}], "energy_above_that_mixture_meV_per_atom": 87}, "notes_on_the_results": {"notes": ["Through its 3 S, Nb2 shares a face with 1 Nb, and corners with 12 Nb (Nb–S–Nb 80 to 137°). That count leaves out B.", "No lower state came from starting with parallel spins."]}, "run_times": {"relaxation_and_ground_state": ["The learned potential PET-MAD, first guess at the structure, which DFT may not use (12 atoms): 12 s on 4 vCPUs (AMD EPYC).", "r²SCAN single point, 5 runs (12 atoms): from 6 s (363 k-points, light settings) to 27 s (363 k-points, spin-polarised, light settings) on 4 vCPUs, summing to 69 s.", "r²SCAN relaxation (12 atoms, 363 k-points, 6 steps): 7 s on 16 vCPUs (AMD EPYC).", "r²SCAN single point with band energies (12 atoms, 432 k-points, bands at 138 k-points): 9 s on 16 vCPUs (AMD EPYC).", "Together these used 9.7 vCPU-minutes."]}}